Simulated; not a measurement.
{"formula": "K2CaYbP2", "space_group": "P-4m2", "property": "band gap", "method": {"name": "HSE06, without phonons or spin–orbit coupling, but for the values that name the coupling", "program": "dft", "known_error": "In our tests on two compounds of divalent ytterbium, HSE06's gap without spin–orbit coupling was 0.3 and 0.85 eV narrower than the measured one."}, "notes": ["The change that spin–orbit coupling makes to the gap is from HSE06 made self-consistent with it.", "HSE06 puts ytterbium's filled 4f levels too high, so a gap that starts from them is too narrow, and far too narrow with the coupling.", "The remaining notes are on the crystal's structure and ground state.", "r²SCAN binds trivalent Yb too weakly, by about 0.6 eV for each Yb atom beyond its usual error, and divalent YbCl₂ by 0.4, in our tests against measurement.", "r²SCAN puts ytterbium's filled 4f states too high, so the real gap may be much wider than r²SCAN's.", "The ground state's two gaps alone don't show whether spin–orbit coupling has inverted the bands."], "structure": {"cell": {"a": 4.95, "c": 7.466}, "sites": [["K", "2g", 0, 0.5, 0.3797], ["Ca", "1a", 0, 0, 0], ["Yb", "1b", 0.5, 0.5, 0], ["P", "2g", 0, 0.5, 0.8122]], "relaxed_in": "r²SCAN+rVV10", "starting_structure": "a calculated one from the Open Quantum Materials Database"}, "values": {"band_gap_eV": 1.57, "gap_type": "indirect", "valence_top_at": "R", "conduction_bottom_at": "Γ", "least_direct_gap_eV": 1.65, "least_direct_gap_at": "Γ", "band_gap_with_spin_orbit_eV": 1.04, "least_direct_gap_with_spin_orbit_eV": 1.1}, "ground_state": {"method": "r²SCAN+rVV10", "program": "dft", "energy_above_hull_meV_per_atom": 38, "band_gap_eV": 0.31, "band_gap_with_spin_orbit_eV": 0.06, "magnetic_order": "none"}, "run_times": {"this_property": ["HSE06 single point with band energies (6 atoms, 108 k-points, bands at 4 k-points): 3.2 min on 16 vCPUs (Intel Xeon).", "HSE06+SOC single point with band energies (6 atoms, 108 k-points, bands at 1 k-point): 5.0 min on 16 vCPUs (Intel Xeon).", "Together these used 2.2 vCPU-hours."]}}